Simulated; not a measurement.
{"formula": "HgGeSe", "space_group": "P3m1", "property": "Pockels effect", "method": {"name": "r²SCAN perturbation theory for χ⁽²⁾, the Raman tensors and the Born charges, and r²SCAN+rVV10 finite displacements for the vibrations at Γ, in a clamped cell at 0 K and at low optical frequency", "program": "The DFT code, with our own scripts for combining those by Veithen, Gonze and Ghosez's formula", "known_error": "The error of these figures isn't known, since our tests against measurement counted no such run."}, "notes": ["If spin–orbit coupling, which this response leaves out, makes the real gap narrower than r²SCAN's is without it, the electrons' response is probably larger, and if it closes or inverts the gap these values don't hold.", "The remaining notes are on the crystal's structure and ground state.", "With spin–orbit coupling a gap in r²SCAN+rVV10 is usually too narrow, so it needn't be nearer the real one than the gap without."], "caution": "Some of these results are doubtful; see the notes after them.", "structure": {"cell": {"a": 3.623, "c": 7.21}, "sites": [["Hg", "1a", 0, 0, 0], ["Ge", "1b", "1/3", "2/3", 0.3781], ["Se", "1c", "2/3", "1/3", 0.5767]], "relaxed_in": "r²SCAN+rVV10", "starting_structure": "a calculated one from the Alexandria database"}, "values": {"largest_r_pm_per_V": null, "largest_n3r_pm_per_V": null, "largest_n3r_over_the_permittivity_along_the_field_pm_per_V": null}, "ground_state": {"method": "r²SCAN+rVV10", "program": "dft", "energy_above_hull_meV_per_atom": 97, "magnetic_order": "none"}, "notes_on_the_results": {"notes": ["This run failed a check, so its figures are only in these notes, as calculated, and aren't given as values. In r²SCAN+rVV10 the gap is only 0.17 eV, under our limit of 0.3 eV, below which a response of third order may be far off.", "The electrons' response keeps r²SCAN's own gap, which is about 0.5 eV on its k-mesh, though a mesh can miss the band edges. The cell is clamped, as above its acoustic resonances, so the part that a piezoelectric strain adds is left out.", "r in pm/V, with its electrons' and its ions' parts in brackets, and x along a and z along c: r₃₃ = +5.20 (+3.81, +1.39), r₅₁ = +1.51 (+0.23, +1.28), r₂₂ = +1.21 (+0.27, +0.95), r₁₃ = +0.58 (+0.21, +0.36), and symmetry gives the rest.", "The largest coefficient for any polarisation of the light and direction of the field is 5.20 pm/V, for light polarised along c and a field along c. The clamped permittivity along that field is 10.7.", "Of that coefficient, taken as positive, the electrons give +3.81 pm/V and the ions +1.39. The ions' largest parts come from the vibrations at 47 cm⁻¹ (+0.83 pm/V, with its kinetic energy 43% on Hg, 31% on Se and 26% on Ge) and 272 cm⁻¹ (+0.56 pm/V, with 53% on Ge and 47% on Se).", "The electrons' refractive index n at low frequency is 3.341 for light polarised across c and 3.217 along it. A field E changes the refractive index n by −n³rE/2.", "The product n³r reaches 173 pm/V, for about the same light and field as r.", "The ratio of n³r to the clamped permittivity along the field reaches 16.2 pm/V, for about the same light and field as r.", "The remaining notes are on the crystal's structure and ground state.", "Another structure of this formula, one from Alexandria in space group P2_1/m, lies 25 meV per atom below the crystal.", "In r²SCAN+rVV10, a gap as narrow as this crystal's is often half the real one, or less."]}, "run_times": {"this_property": ["r²SCAN DFPT Raman tensors and χ⁽²⁾ with their ground state (3 atoms, 196 k-points, 968-point k-mesh for the density and further k-points of its own for the field's response): 6.5 min on 16 vCPUs (Intel Xeon).", "r²SCAN+rVV10 finite-difference Γ-point phonons with their ground state (3 atoms, 375 k-points): 17 s on 16 vCPUs (AMD EPYC).", "r²SCAN DFPT permittivity and Born charges with their ground state (3 atoms, 375 k-points, further k-points of its own for the field's response): 41 s on 4 vCPUs (AMD EPYC).", "Together these used 1.9 vCPU-hours."]}}